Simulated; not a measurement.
{"formula": "ZnCr2O4", "space_group": "Fd-3m", "property": "the electronic and static permittivities, Born charges and optical vibrations at Γ", "method": {"name": "the dielectric response, starting from the crystal as relaxed in PBE", "program": "our DFT code", "run_in": "PBE", "as_run": ["Our DFT code calculated the response to a field and the vibrations at Γ by perturbation theory in PBE, for the relaxed crystal, in its magnetic order and averaged over that order's domains."], "by_quantity": ["birefringence: PBE, of the electrons alone, at long wavelengths; in size", "refractive index: PBE, of the electrons alone, at long wavelengths"], "in_general": "Perturbation theory gives the electronic permittivity and, except in most magnets, the Born charges. Where it can't take the ground state's functional, another stands in. Harmonic vibrations give the ions' part. Against measurements, r²SCAN's electronic permittivity was typically 5% off (HSE06's 2%), at worst 31% high or 66% low, and the top frequency 3%. Across 120 crystals, r²SCAN's static permittivity was typically 4% off below 20, and 21% above. Our DFT code gives the electrons' response and force constants. A repeat uses VASP. Our own scripts take slopes where runs give only forces or Berry phases, impose symmetry and sum rules, find the modes, and apply Gonze and Lee's formulas."}, "notes": ["Our DFT code calculated the response to a field and the vibrations at Γ by perturbation theory in PBE, for the relaxed crystal, in its magnetic order and averaged over that order's domains."], "structure": {"origin_choice": 2, "cell": {"a": 8.381}, "sites": [["Zn", "8a", 0.125, 0.125, 0.125], ["Cr", "16d", 0.5, 0.5, 0.5], ["O", "32e", 0.2615, 0.2615, 0.2615]], "relaxed_in": "PBE", "starting_structure": "a measured one from the Crystallography Open Database"}, "values": {"electronic_permittivity": 6.05, "static_permittivity": 11.4, "refractive_index": 2.459, "birefringence": 0, "lowest_optical_vibration_at_Γ_in_cm⁻¹": 166, "highest_vibration_at_Γ_without_the_longitudinal_shift_in_cm⁻¹": 645, "highest_vibration_at_Γ_with_the_longitudinal_shift_in_cm⁻¹": 645}, "notes_on_the_results": {"notes": ["Electronic permittivity ε∞, with the ions held: 6.05. Well below the gap and above the vibrations, the mean gives a refractive index of 2.459.", "Born charges in e, as means over directions: Zn +2.34, Cr +2.95 (principal values +2.29, +2.29 and +4.27), O −2.06.", "Static permittivity, with the ions free and the cell held: 11.4. Of the 5.39 that the ions add to the mean, 3.64 comes from the vibration at 459 cm⁻¹ (kinetic energy 66% O and 34% Cr), 0.74 from that at 166 cm⁻¹ (53% Zn, 33% Cr and 14% O) and 0.52 from that at 573 cm⁻¹ (78% O and 22% Cr). The polar vibrations' mean frequency, weighted by what each adds and taken over inverse squares, is 328 cm⁻¹.", "Optical vibrations at Γ, without the longitudinal shift, in cm⁻¹: 166* (×3), 173 (×3), 201 (×3), 278 (×2), 328* (×3), 396, 407 (×3), 425 (×2), 428 (×3), 455 (×2), 459* (×3), 475 (×3), 564 (×3), 573* (×3), 618, 645. Those marked * are infrared-active. The lowest one's kinetic energy is 53% Zn, 33% Cr and 14% O, and the highest one's 100% O. With the field that a long polar wave brings, the polar vibrations reach 643 cm⁻¹ at most, so the highest frequency is still the 645 of one that isn't polar."]}, "run_times": {"this_calculation": ["Our DFT code, PBE DFPT Γ-point phonons, permittivity and Born charges with their ground state (28 atoms, 64 k-points, 64-point k-mesh for the field's response in a reduced basis, spin-polarised): 16 min on 16 vCPUs (Intel Xeon)."]}}